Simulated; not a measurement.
{"formula": "La2Ga3Al", "space_group": "Fmmm", "property": "plasma frequency and Fermi velocity", "method": {"name": "r²SCAN", "program": "The DFT code and BoltzTraP2 26.3.1", "known_error": "In our tests on 28 metals, its plasma frequencies missed the measured ones by 13% in the median and were mostly too high, most of all in the magnets Fe and FeSn, at 1.7 and 2.6 times the measured."}, "notes": ["BoltzTraP2 interpolated the bands from 320 irreducible k-points. The sums over the Fermi surface are at 300 K, without spin–orbit coupling. The plasma frequency is Drude's, unscreened. All electrons are taken to have one mean free path λ, which isn't calculated. Correlations that make electrons heavier are left out."], "structure": {"cell": {"a": 8.657, "b": 8.998, "c": 14.984}, "sites": [["La", "8f", 0.25, 0.25, 0.25], ["La", "8h", 0, 0.2465, 0], ["Ga", "8i", 0, 0, 0.1662], ["Ga", "16n", 0.2502, 0, 0.417], ["Al", "8i", 0, 0, 0.3337]], "relaxed_in": "r²SCAN", "starting_structure": "a calculated one from the Alexandria database"}, "values": {"plasma_frequency_eV": 3.45, "rms_fermi_velocity_1e5_m_per_s": 4.8, "resistivity_times_mean_free_path_1e-16_ohm_m2": 20.7, "lowest_plasma_frequency_eV": 2.96, "highest_plasma_frequency_eV": 3.73, "resistivity_times_mean_free_path_along_best_axis_1e-16_ohm_m2": 17.9, "resistivity_times_mean_free_path_along_worst_axis_1e-16_ohm_m2": 26.6}, "ground_state": {"method": "r²SCAN", "program": "dft", "energy_above_hull_meV_per_atom": 2, "magnetic_order": "none"}, "notes_on_the_results": {"notes": ["The plasma frequency is 3.73 eV along a, 3.61 along c and 2.96 along b, with a root mean square of 3.45. On their own k-mesh, these sums have 0.48 states per eV and atom at the Fermi level.", "The resistivity times λ is 17.9 × 10⁻¹⁶ Ω m² along a, 19.4 along c and 26.6 along b, with a harmonic mean of 20.7."]}, "run_times": {"this_property": ["r²SCAN single point with band energies, 5 runs (12 atoms, 189 k-points): from 10 s (bands at 54 k-points) to 39 s (bands at 320 k-points) on 16 vCPUs (AMD EPYC), summing to 2.2 min.", "BoltzTraP2, band interpolation and Boltzmann transport, 3 runs (12 atoms): from 3 s (5 bands, 54 irreducible k-points) to 3 s (6 bands, 320 irreducible k-points) on 4 vCPUs (Intel Xeon), summing to 9 s.", "Together these used 36 vCPU-minutes."]}}